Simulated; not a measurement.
{"formula": "Bi4MgO8", "space_group": "P-1", "property": "infrared spectrum", "method": {"name": "r²SCAN, from the harmonic vibrations at Γ and the Born charges", "program": "dft", "known_error": "In our tests of r²SCAN on 200 measured infrared and Raman lines of 41 crystals, half of the frequencies were within 1.6% and nine in ten within 7%, soft ones worst, but no intensity was compared with a measurement."}, "notes": ["By symmetry, the optical modes are 15Ag, seen in Raman spectra alone; and 21Au, seen in infrared spectra alone.", "Only a few kinds of bond are examined in naming a mode's motion, so it may also stretch others.", "The lines are at their harmonic, transverse frequencies. Stability away from Γ wasn't calculated. Intensities are areas, averaged over directions and for a mole of the formula as it's written. A relative one has the largest as 100, and is null where symmetry forbids the line. Only the main shares of the kinetic energy are given.", "The values leave out spin–orbit coupling."], "caution": "The crystal's structure or ground state is in some doubt; see the notes after the results.", "values": {"infrared_active_lines": 21, "strongest_line_cm-1": 387, "its_intensity_km_per_mol": 1535, "total_intensity_km_per_mol": 13584, "highest_polar_longitudinal_frequency_cm-1": 600, "lines": [{"frequency_cm-1": 48, "symmetry": "Au", "relative_intensity": 15, "raman_active": false, "kinetic_energy": "Bi 96%"}, {"frequency_cm-1": 55, "symmetry": "Au", "relative_intensity": 9, "raman_active": false, "kinetic_energy": "Bi 80%"}, {"frequency_cm-1": 77, "symmetry": "Ag", "relative_intensity": null, "raman_active": true, "kinetic_energy": "Bi 93%"}, {"frequency_cm-1": 93, "symmetry": "Au", "relative_intensity": 41, "raman_active": false, "kinetic_energy": "Bi 70%, O 28%"}, {"frequency_cm-1": 97, "symmetry": "Au", "relative_intensity": 8, "raman_active": false, "kinetic_energy": "Bi 90%"}, {"frequency_cm-1": 101, "symmetry": "Au", "relative_intensity": 31, "raman_active": false, "kinetic_energy": "Bi 80%, O 16%"}, {"frequency_cm-1": 114, "symmetry": "Ag", "relative_intensity": null, "raman_active": true, "kinetic_energy": "Bi 99%"}, {"frequency_cm-1": 140, "symmetry": "Au", "relative_intensity": 70, "raman_active": false, "kinetic_energy": "Bi 65%, O 31%"}, {"frequency_cm-1": 150, "symmetry": "Ag", "relative_intensity": null, "raman_active": true, "kinetic_energy": "Bi 94%"}, {"frequency_cm-1": 171, "symmetry": "Ag", "relative_intensity": null, "raman_active": true, "kinetic_energy": "O 89%"}, {"frequency_cm-1": 176, "symmetry": "Au", "relative_intensity": 3, "raman_active": false, "kinetic_energy": "O 82%, Bi 17%"}, {"frequency_cm-1": 191, "symmetry": "Au", "relative_intensity": 69, "raman_active": false, "kinetic_energy": "O 58%, Bi 31%"}, {"frequency_cm-1": 206, "symmetry": "Au", "relative_intensity": 41, "raman_active": false, "kinetic_energy": "O 69%, Bi 27%"}, {"frequency_cm-1": 224, "symmetry": "Au", "relative_intensity": 71, "raman_active": false, "kinetic_energy": "O 71%, Bi 16%"}, {"frequency_cm-1": 235, "symmetry": "Ag", "relative_intensity": null, "raman_active": true, "kinetic_energy": "O 100%"}, {"frequency_cm-1": 247, "symmetry": "Au", "relative_intensity": 58, "raman_active": false, "kinetic_energy": "O 69%, Bi 25%"}, {"frequency_cm-1": 271, "symmetry": "Au", "relative_intensity": 24, "raman_active": false, "kinetic_energy": "O 79%", "motion": "stretches Bi–O"}, {"frequency_cm-1": 282, "symmetry": "Ag", "relative_intensity": null, "raman_active": true, "kinetic_energy": "O 100%", "motion": "stretches Mg–O"}, {"frequency_cm-1": 303, "symmetry": "Au", "relative_intensity": 39, "raman_active": false, "kinetic_energy": "O 71%, Mg 21%", "motion": "stretches Bi–O"}, {"frequency_cm-1": 304, "symmetry": "Ag", "relative_intensity": null, "raman_active": true, "kinetic_energy": "O 100%"}, {"frequency_cm-1": 327, "symmetry": "Ag", "relative_intensity": null, "raman_active": true, "kinetic_energy": "O 100%", "motion": "stretches Bi–O"}, {"frequency_cm-1": 332, "symmetry": "Au", "relative_intensity": 70, "raman_active": false, "kinetic_energy": "Mg 60%, O 37%", "motion": "stretches Mg–O"}, {"frequency_cm-1": 338, "symmetry": "Ag", "relative_intensity": null, "raman_active": true, "kinetic_energy": "O 100%", "motion": "stretches Bi–O"}, {"frequency_cm-1": 351, "symmetry": "Au", "relative_intensity": 71, "raman_active": false, "kinetic_energy": "O 89%"}, {"frequency_cm-1": 387, "symmetry": "Au", "relative_intensity": 100, "raman_active": false, "kinetic_energy": "Mg 61%, O 35%", "motion": "stretches Mg–O"}, {"frequency_cm-1": 387, "symmetry": "Ag", "relative_intensity": null, "raman_active": true, "kinetic_energy": "O 100%", "motion": "stretches Bi–O"}, {"frequency_cm-1": 395, "symmetry": "Au", "relative_intensity": 29, "raman_active": false, "kinetic_energy": "O 83%", "motion": "stretches Bi–O"}, {"frequency_cm-1": 398, "symmetry": "Ag", "relative_intensity": null, "raman_active": true, "kinetic_energy": "O 100%", "motion": "stretches Bi–O"}, {"frequency_cm-1": 414, "symmetry": "Ag", "relative_intensity": null, "raman_active": true, "kinetic_energy": "O 100%", "motion": "stretches Bi–O"}, {"frequency_cm-1": 421, "symmetry": "Au", "relative_intensity": 51, "raman_active": false, "kinetic_energy": "Mg 64%, O 32%", "motion": "stretches Mg–O"}, {"frequency_cm-1": 438, "symmetry": "Au", "relative_intensity": 11, "raman_active": false, "kinetic_energy": "O 93%"}, {"frequency_cm-1": 464, "symmetry": "Au", "relative_intensity": 21, "raman_active": false, "kinetic_energy": "O 96%", "motion": "stretches Bi–O"}, {"frequency_cm-1": 471, "symmetry": "Ag", "relative_intensity": null, "raman_active": true, "kinetic_energy": "O 100%", "motion": "stretches Bi–O"}, {"frequency_cm-1": 495, "symmetry": "Ag", "relative_intensity": null, "raman_active": true, "kinetic_energy": "O 100%", "motion": "stretches Bi–O"}, {"frequency_cm-1": 537, "symmetry": "Au", "relative_intensity": 52, "raman_active": false, "kinetic_energy": "O 98%", "motion": "stretches Bi–O"}, {"frequency_cm-1": 557, "symmetry": "Ag", "relative_intensity": null, "raman_active": true, "kinetic_energy": "O 99%", "motion": "stretches Bi–O"}]}, "structure": {"cell": {"a": 6.262, "b": 6.27, "c": 6.454, "alpha": 110.5, "beta": 111.82, "gamma": 104.56}, "sites": [["Bi", "1a", 0, 0, 0], ["Bi", "1f", 0.5, 0, 0.5], ["Bi", "2i", 0.2978, 0.4944, 0.7212], ["Mg", "1c", 0, 0.5, 0], ["O", "2i", 0.0048, 0.6644, 0.7684], ["O", "2i", 0.0466, 0.8475, 0.2528], ["O", "2i", 0.3984, 0.6381, 0.1327], ["O", "2i", 0.4153, 0.1889, 0.2351]], "relaxed_in": "r²SCAN", "starting_structure": "a calculated one from the Materials Project"}, "ground_state": {"method": "r²SCAN", "program": "dft", "energy_above_hull_meV_per_atom": 89, "magnetic_order": "none"}, "notes_on_the_results": {"notes": ["The Born charges, as means over directions and each element's atoms, are 4.75 for Bi, 2.02 for Mg and −2.63 for O. A line's dipole needn't follow from the mean Born charges, since their principal values run from 2.72 to 7.07 for Bi, from 1.53 to 2.43 for Mg and from −4.15 to −1.16 for O.", "The remaining notes are on the crystal's structure and ground state.", "Learned potentials relaxed some other structures of this formula and put them higher, and DFT didn't calculate them, so one may still be lower.", "At its size, the gap in r²SCAN is typically 20 to 40% too narrow, by our tests, and can be under half the real one."]}, "run_times": {"this_property": ["r²SCAN DFPT Γ-point phonons, permittivity and Born charges with their ground state (13 atoms, 5×5×5 k-mesh, further k-points of its own for the field's response): 1.7 min on 16 vCPUs (AMD EPYC)."]}}